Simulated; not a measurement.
{"series": "Co in conducting borides, oxides and phosphides, on a metal's site", "what_changes": "the host", "about": "These values are gathered from the members' own records, and the series may have further members that aren't given here. A pair of members is compared in the methods that have both. The methods disagree on it if two put it in opposite orders, each by more than any stated margin, and it's otherwise too close to tell if one is within that margin. Signs are counted likewise. A percentage is null where the mean size is within the margin. Agreement between methods doesn't show that they're right.", "quantities": [{"quantity": "the solution energy from the guest's element, with the replaced atom going to its own pure element, in eV", "methods_and_checks": [{"for": ["TiB₂ (Ti site)", "ZrB₂ (Zr site)", "NbB₂ (Nb site)", "MoP (Mo site)", "HfB₂ (Hf site)", "TaB₂ (Ta site)", "IrO₂ (Ir site)"], "about": "Calculated in the DFT code at 0 K, at r²SCAN's structures, which began from a learned potential's search. The other methods are single points. These solution energies haven't been checked against measurements."}, {"for": ["RuO₂ (Ru site)"], "about": "The other methods are single points. These solution energies haven't been checked against measurements."}], "members": [{"member": "TiB₂ (Ti site)", "note": "Its own record lists a doubt.", "r²SCAN": 4.38, "PBEsol": 4.44, "RPBE": 4.13, "optB86b-vdW": 4.34}, {"member": "ZrB₂ (Zr site)", "note": "Its own record lists a doubt.", "r²SCAN": 4.59, "PBEsol": 4.9, "RPBE": 4.44, "optB86b-vdW": 4.73}, {"member": "NbB₂ (Nb site)", "note": "Its own record lists a doubt.", "r²SCAN": 1.99, "PBEsol": 1.95, "RPBE": 1.75, "optB86b-vdW": 1.83}, {"member": "MoP (Mo site)", "r²SCAN": 1.65, "PBEsol": 1.53, "RPBE": 1.44, "optB86b-vdW": 1.5}, {"member": "RuO₂ (Ru site)"}, {"member": "HfB₂ (Hf site)", "note": "Its own record lists a doubt.", "r²SCAN": 4.46, "PBEsol": 4.73, "RPBE": 4.24, "optB86b-vdW": 4.54}, {"member": "TaB₂ (Ta site)", "note": "Its own record lists a doubt.", "r²SCAN": 1.16, "PBEsol": 1.18, "RPBE": 0.89, "optB86b-vdW": 1.02}, {"member": "IrO₂ (Ir site)", "r²SCAN": -0.7, "PBEsol": -0.36, "RPBE": -0.56, "optB86b-vdW": -0.45}]}, {"quantity": "the migration barrier of the guest and a vacancy as a pair, along the easiest direction, in eV", "methods_and_checks": [{"for": ["TiB₂ (Ti site)", "ZrB₂ (Zr site)", "NbB₂ (Nb site)", "MoP (Mo site)", "HfB₂ (Hf site)", "TaB₂ (Ta site)", "IrO₂ (Ir site)"], "about": "Calculated in the DFT code at 0 K, at r²SCAN's structures, which began from a learned potential's search. The other methods are single points. In compounds, activation energies were on average 51% off the measured ones, and 9 of 10 were too high. That misses our mark for the values."}, {"for": ["RuO₂ (Ru site)"], "about": "The other methods are single points. In compounds, activation energies were on average 51% off the measured ones, and 9 of 10 were too high. That misses our mark for the values."}], "members": [{"member": "TiB₂ (Ti site)", "note": "Its own record lists a doubt.", "r²SCAN": 5.03, "PBEsol": 5.19, "RPBE": 4.82, "optB86b-vdW": 4.99}, {"member": "ZrB₂ (Zr site)", "note": "A host atom's hop limits the path, and atoms can take wrong sites well under its top. Cycles with two host atoms on wrong sites weren't tried, so the barrier is an upper bound. Its own record lists a doubt.", "r²SCAN": 4.38, "PBEsol": 4.45, "RPBE": 4.24, "optB86b-vdW": 4.3}, {"member": "NbB₂ (Nb site)", "note": "A host atom's hop limits the path, and atoms can take wrong sites well under its top. Cycles with two host atoms on wrong sites weren't tried, so the barrier is an upper bound. Its own record lists a doubt.", "r²SCAN": 4.76, "PBEsol": 4.97, "RPBE": 4.6, "optB86b-vdW": 4.64}, {"member": "MoP (Mo site)", "r²SCAN": 3.79, "PBEsol": 3.9, "RPBE": 3.61, "optB86b-vdW": 3.73}, {"member": "RuO₂ (Ru site)"}, {"member": "HfB₂ (Hf site)", "note": "A host atom's hop limits the path, and atoms can take wrong sites well under its top. Cycles with two host atoms on wrong sites weren't tried, so the barrier is an upper bound. Its own record lists a doubt.", "r²SCAN": 4.72, "PBEsol": 4.74, "RPBE": 4.44, "optB86b-vdW": 4.55}, {"member": "TaB₂ (Ta site)", "note": "A host atom's hop limits the path, and atoms can take wrong sites well under its top. Cycles with two host atoms on wrong sites weren't tried, so the barrier is an upper bound. Its own record lists a doubt.", "r²SCAN": 4.66, "PBEsol": 4.8, "RPBE": 4.42, "optB86b-vdW": 4.48}, {"member": "IrO₂ (Ir site)", "note": "Its own record lists a doubt.", "r²SCAN": 4.3, "PBEsol": 4.18, "RPBE": 3.7, "optB86b-vdW": 4.06}]}, {"quantity": "the activation energy at a fixed concentration of vacancies, in eV", "methods_and_checks": [{"for": ["TiB₂ (Ti site)", "ZrB₂ (Zr site)", "NbB₂ (Nb site)", "MoP (Mo site)", "HfB₂ (Hf site)", "TaB₂ (Ta site)", "IrO₂ (Ir site)"], "about": "Calculated in the DFT code at 0 K, at r²SCAN's structures, which began from a learned potential's search. The other methods are single points. In compounds, activation energies were on average 51% off the measured ones, and 9 of 10 were too high. That misses our mark for the values."}, {"for": ["RuO₂ (Ru site)"], "about": "The other methods are single points. In compounds, activation energies were on average 51% off the measured ones, and 9 of 10 were too high. That misses our mark for the values."}], "members": [{"member": "TiB₂ (Ti site)", "note": "Its own record lists a doubt.", "r²SCAN": 4.91, "PBEsol": 4.98, "RPBE": 4.65, "optB86b-vdW": 4.79}, {"member": "ZrB₂ (Zr site)", "note": "A host atom's hop limits the path, and atoms can take wrong sites well under its top. Cycles with two host atoms on wrong sites weren't tried, so the barrier is an upper bound. Its own record lists a doubt.", "r²SCAN": 4.33, "PBEsol": 4.37, "RPBE": 4.16, "optB86b-vdW": 4.22}, {"member": "NbB₂ (Nb site)", "note": "A host atom's hop limits the path, and atoms can take wrong sites well under its top. Cycles with two host atoms on wrong sites weren't tried, so the barrier is an upper bound. Its own record lists a doubt.", "r²SCAN": 4.77, "PBEsol": 4.98, "RPBE": 4.61, "optB86b-vdW": 4.66}, {"member": "MoP (Mo site)", "r²SCAN": 3.66, "PBEsol": 3.8, "RPBE": 3.51, "optB86b-vdW": 3.63}, {"member": "RuO₂ (Ru site)"}, {"member": "HfB₂ (Hf site)", "note": "A host atom's hop limits the path, and atoms can take wrong sites well under its top. Cycles with two host atoms on wrong sites weren't tried, so the barrier is an upper bound. Its own record lists a doubt.", "r²SCAN": 4.78, "PBEsol": 4.77, "RPBE": 4.47, "optB86b-vdW": 4.58}, {"member": "TaB₂ (Ta site)", "note": "A host atom's hop limits the path, and atoms can take wrong sites well under its top. Cycles with two host atoms on wrong sites weren't tried, so the barrier is an upper bound. Its own record lists a doubt.", "r²SCAN": 4.92, "PBEsol": 5.06, "RPBE": 4.67, "optB86b-vdW": 4.72}, {"member": "IrO₂ (Ir site)", "note": "Its own record lists a doubt.", "r²SCAN": 4.29, "PBEsol": 4.18, "RPBE": 3.69, "optB86b-vdW": 4.07}]}, {"quantity": "the binding energy of the lowest pair of the guest and a vacancy, positive where they attract, in eV", "methods_and_checks": [{"for": ["TiB₂ (Ti site)", "ZrB₂ (Zr site)", "NbB₂ (Nb site)", "MoP (Mo site)", "HfB₂ (Hf site)", "TaB₂ (Ta site)", "IrO₂ (Ir site)"], "about": "Calculated in the DFT code at 0 K, at r²SCAN's structures, which began from a learned potential's search. The other methods are single points. In compounds, activation energies were on average 51% off the measured ones, and 9 of 10 were too high. That misses our mark for the values."}, {"for": ["RuO₂ (Ru site)"], "about": "The other methods are single points. In compounds, activation energies were on average 51% off the measured ones, and 9 of 10 were too high. That misses our mark for the values."}], "members": [{"member": "TiB₂ (Ti site)", "note": "Its own record lists a doubt.", "r²SCAN": 0.13, "PBEsol": 0.21, "RPBE": 0.18, "optB86b-vdW": 0.19}, {"member": "ZrB₂ (Zr site)", "note": "A host atom's hop limits the path, and atoms can take wrong sites well under its top. Cycles with two host atoms on wrong sites weren't tried, so the barrier is an upper bound. Its own record lists a doubt.", "r²SCAN": 0.05, "PBEsol": 0.09, "RPBE": 0.07, "optB86b-vdW": 0.08}, {"member": "NbB₂ (Nb site)", "note": "A host atom's hop limits the path, and atoms can take wrong sites well under its top. Cycles with two host atoms on wrong sites weren't tried, so the barrier is an upper bound. Its own record lists a doubt.", "r²SCAN": -0.01, "PBEsol": -0.01, "RPBE": -0.01, "optB86b-vdW": -0.02}, {"member": "MoP (Mo site)", "r²SCAN": 0.12, "PBEsol": 0.09, "RPBE": 0.11, "optB86b-vdW": 0.1}, {"member": "RuO₂ (Ru site)"}, {"member": "HfB₂ (Hf site)", "note": "A host atom's hop limits the path, and atoms can take wrong sites well under its top. Cycles with two host atoms on wrong sites weren't tried, so the barrier is an upper bound. Its own record lists a doubt.", "r²SCAN": -0.06, "PBEsol": -0.03, "RPBE": -0.03, "optB86b-vdW": -0.03}, {"member": "TaB₂ (Ta site)", "note": "A host atom's hop limits the path, and atoms can take wrong sites well under its top. Cycles with two host atoms on wrong sites weren't tried, so the barrier is an upper bound. Its own record lists a doubt.", "r²SCAN": -0.26, "PBEsol": -0.25, "RPBE": -0.25, "optB86b-vdW": -0.25}, {"member": "IrO₂ (Ir site)", "note": "Its own record lists a doubt.", "r²SCAN": 0.02, "PBEsol": 0.0, "RPBE": 0.01, "optB86b-vdW": 0.0}]}]}